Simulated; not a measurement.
{"formula": "PaRuPt2", "space_group": "P4/mmm", "property": "orbital make-up of the electronic states", "method": {"name": "r²SCAN, with Löwdin's projections of the states", "program": "our DFT code", "known_error": "In our tests on 61 crystals, our DFT code and VASP agreed within 0.05 eV on a centre and 1 point on a share nine times in ten, but another choice of orbitals often changes a share by 10 to 60% of itself, and typically moves a centre by 0.1 eV, or by 0.3 for an early metal's d and 0.7 for a metal's p."}, "notes": ["Our DFT code projects the states on free atoms' orbitals, made orthogonal by Löwdin's method, and our own script averages over energy, so counts and shares are approximate.", "A shell's centre is the mean energy of the middle 80% of its filled states, over all its element's atoms, and its marks are the means around their 10% and 90% points. Its count includes its share of the bonds, so a formally empty shell has one too.", "Energies are from the Fermi level, and states are counted down to −12 eV, or −17 for Pa 6d. A shell may have gaps between its marks, so its centre is a mean and needn't be a level. Weight in a distant band can pull a mark far out, and the centre too.", "In reality the 5f states of Pa are much changed by spin–orbit coupling and by correlation, which are left out, so their figures are only a rough guide.", "Densities of states are of both spins, and are converged to about 5%, except beside narrow peaks and in dips. Those at the Fermi level are averaged over about 0.1 eV, so beside a steep edge they take in its tail.", "The rest of the states lies in shells that aren't named, such as most elements' outer s, or in no orbital, as between the atoms. Most metals' empty p shells aren't projected on, so their neighbours' counts and shares take in part of that weight.", "The d shell of Pa is wide enough to take in part of the neighbours' states, so its weight in the filled states and at the Fermi level can be too high.", "These states are calculated without spin–orbit coupling, which would split Pt 5d.", "The remaining notes are on the crystal's structure and ground state.", "Few compounds of Pa have been made, so a missing competing phase is likelier than usual.", "DFT can miss strong correlation in the 5f bands of protactinium, so the real states at the Fermi level may be quite different."], "structure": {"cell": {"a": 3.996, "c": 4.296}, "sites": [["Pa", "1a", 0, 0, 0], ["Ru", "1c", 0.5, 0.5, 0], ["Pt", "2e", 0, 0.5, 0.5]], "relaxed_in": "r²SCAN", "starting_structure": "a calculated one from the Open Quantum Materials Database"}, "values": {"filled_shells": {"Pa 6d": {"electrons_per_atom": 3.2, "centre_eV": -3.78, "lower_mark_eV": -6.1, "upper_mark_eV": -1.1}, "Pa 5f": {"electrons_per_atom": 1.7, "centre_eV": -2.25, "lower_mark_eV": -4.7, "upper_mark_eV": -0.6}, "Ru 4d": {"electrons_per_atom": 7.2, "centre_eV": -2.19, "lower_mark_eV": -4.9, "upper_mark_eV": -0.6}, "Pt 5d": {"electrons_per_atom": 8.8, "centre_eV": -3.8, "lower_mark_eV": -5.6, "upper_mark_eV": -1.6}}, "states_at_the_fermi_level_per_eV_per_atom": 0.82, "mean_states_per_eV_per_atom_in_ranges_from_the_fermi_level": {"−1.5 to 0 eV": 0.88, "−0.3 to 0 eV": 0.82, "0 to 0.3 eV": 0.54, "0 to 1.5 eV": 0.89}, "shares_at_the_fermi_level_percent": {"Pt 5d": 45, "Ru 4d": 36, "Pa 5f": 8, "Pa 6d": 5, "the rest": 5}, "states_at_the_fermi_level_per_eV_per_atom_of_its_element": {"Pa 6d": 0.17, "Pa 5f": 0.28, "Ru 4d": 1.19, "Pt 5d": 0.74}}, "ground_state": {"method": "r²SCAN", "program": "our DFT code", "energy_above_hull_meV_per_atom": 0, "magnetic_order": "none"}, "notes_on_the_results": {"notes": ["Within 1.5 eV of the Fermi level the density of states, per eV and atom and averaged over about 0.1 eV, is highest (3.98) at the upper end of that range. Within 1.5 eV of the Fermi level it is lowest (0.100) at +0.75 eV."]}, "run_times": {"this_property": ["Our DFT code, r²SCAN single point with density of states (4 atoms, 648 k-points, 4,335-point k-mesh for the density of states): 52 s on 4 vCPUs (Intel Xeon)."]}}